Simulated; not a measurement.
{"formula": "Ti6O11(OH)2", "space_group": "C2/m", "property": "band gap under pressure", "method": {"name": "r²SCAN, from cells of slightly less and more volume with the shape and atoms relaxed, at 0 K", "program": "dft", "known_error": "In our tests of r²SCAN on nine mostly stiff crystals without moments, the gap's dE/d ln V was on average 1.0 eV from the measured one and its dE/dP 7 meV per GPa, though a soft crystal's error per GPa can be many times that."}, "notes": ["The remaining notes are on the crystal's structure and ground state.", "In a wide-gap oxide of Ti, V, Nb, Ta, Mo or W, the gap in r²SCAN is typically 0 to 15% below the measured edge of absorption, by our tests."], "caution": "Some of these results are doubtful; see the notes after them.", "structure": {"cell": {"a": 14.744, "b": 3.732, "c": 9.311, "beta": 97.46}, "sites": [["Ti", "4i", 0.1147, 0, 0.0914], ["Ti", "4i", 0.1656, 0, 0.4473], ["Ti", "4i", 0.2284, 0, 0.7712], ["O", "2a", 0, 0, 0], ["O", "4i", 0.0636, 0, 0.3009], ["O", "4i", 0.1249, 0, 0.6178], ["O", "4i", 0.1703, 0, 0.9233], ["O", "4i", 0.237, 0, 0.2505], ["O", "4i", 0.2971, 0, 0.5654], ["O", "4i", 0.357, 0, 0.8747], ["H", "4i", 0.0009, 0, 0.6859]], "relaxed_in": "r²SCAN", "starting_structure": "a calculated one from the Materials Project"}, "values": {"gap_slope_with_pressure_meV_per_GPa": 10.1, "gap_slope_with_log_volume_eV": -0.79, "least_direct_gap_slope_with_log_volume_eV": null, "hydrostatic_bulk_modulus_GPa": 78.8}, "ground_state": {"method": "r²SCAN", "program": "dft", "energy_above_hull_meV_per_atom": 36, "band_gap_eV": 3.43, "magnetic_order": "none"}, "notes_on_the_results": {"notes": ["With 2% less and more volume (steps of 0.02 in ln V), and the shape and atoms relaxed, the pressure changes by +1.75 and −1.40 GPa, which is a bulk modulus of 78.8 GPa. Each 1% of volume changes a by 0.71%, b by 0.17% and c by 0.21%, and the angles too.", "The r²SCAN gap changes by +15 meV when squeezed and by −17 meV when stretched, so dE/d ln V is −0.79 eV and dE/dP is 10.1 meV per GPa.", "The least direct gap changes by +5 meV when squeezed and by −13 meV when stretched. Those make no single slope. The squeezed side alone gives a dE/d ln V of −0.23 eV and the stretched side −0.66, and neither counts as a result.", "A slope of under 1 eV in the volume is within the method's error, so even its sign is unsure."]}, "run_times": {"this_property": ["r²SCAN relaxation in a fixed cell, 9 runs (21 atoms, 150 k-points): from 12 s (2 steps) to 29 s (7 steps) on 16 vCPUs (AMD EPYC), summing to 3.5 min.", "r²SCAN single point with band energies, 3 runs (21 atoms, 40 k-points): from 6 s (bands at 31 k-points) to 9 s (bands at 61 k-points) on 16 vCPUs (AMD EPYC), summing to 21 s.", "Together these used 62 vCPU-minutes."]}}